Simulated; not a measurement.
{"formula": "YFe3Co2", "space_group": "P6/mmm", "property": "relaxed structure and formation energy", "method": {"name": "r²SCAN", "program": "dft", "known_error": "On magnetic metals in our tests, it missed measured formation enthalpies by 0.08 eV per atom and volumes by 2% on average. Its competing phases and elements may have used any of our builds. Put on one zero, their energies agreed within 0.13 meV per atom in nine of ten, but about one magnetic run in fifty ended in another state."}, "notes": ["A learned potential took the relaxation's first steps, and DFT finished it. No distortion of lower symmetry was looked for, except any that an order of spins or orbitals brings, so the crystal may be unstable against one.", "The hull is built from a list of measured and predicted phases of these elements, in the same method. Most of those were relaxed by a learned potential and then loosely by DFT, which in a few left the potential's cell as it was.", "In our tests the cohesive energies of 22 transition metals missed by 0.4 eV per atom on average, and a compound carries its elements' errors in proportion.", "The states at the Fermi level are averaged over about 0.1 eV.", "The formation energy is relative to hcp Y (ferromagnetic in r²SCAN, unlike the real metal; the moments lower that metal by about 40 meV per Y atom), ferromagnetic bcc Fe and ferromagnetic fcc Co (lower in r²SCAN than its usual form).", "Our list of phases has no other structure of this formula, so none was compared.", "r²SCAN puts the magnetic metals Cr, Fe and Co too low in energy beside many of their compounds, so one that has been made can seem unstable, most of all where that element is among its competing phases. In our tests, the formation energies of CoSb, Co₂P, Zr₂Co, HfCo₂, FeGe, FeSi and Cr₃Si lay about 0.1 to 0.2 eV per atom above measured ones, but those of Pt's alloys with Cr or Fe (CrPt₃, FePt, FePt₃ and Fe₃Pt) lay about as far below.", "r²SCAN can give a metal moments that are too large, or that the real one lacks, and can choose the wrong order."], "structure": {"cell": {"a": 5.058, "c": 3.93}, "sites": [["Y", "1a", 0, 0, 0], ["Fe", "3g", 0.5, 0, 0.5], ["Co", "2c", "1/3", "2/3", 0]], "relaxed_in": "r²SCAN", "before_relaxation": {"source": "a calculated one from the Alexandria database", "space_group": "P6/mmm", "cell": {"a": 5.022, "c": 3.964}, "sites": [["Y", "1a", 0, 0, 0], ["Fe", "3g", 0.5, 0, 0.5], ["Co", "2c", "1/3", "2/3", 0]]}}, "values": {"formation_energy_eV_per_atom": -0.089, "energy_above_hull_meV_per_atom": 70, "cohesive_energy_eV_per_atom": 4.68, "band_gap_eV": 0.0, "states_at_fermi_level_per_eV_per_atom": 0.57, "unenhanced_sommerfeld_coefficient_mJ_per_K2_per_mol_of_atoms": 1.34, "density_g_per_cm3": 7.14, "volume_Å3_per_atom": 14.51, "magnetic_order": "ferromagnetic", "kind_of_order_is_decided_in_this_method": true, "net_moment_μB_per_formula_unit": 10.83, "dimensions_of_bonding": 3, "is_polar": false, "nearest_neighbours_Å": {"Fe–Co": 2.45, "Y–Co": 2.92}, "neighbours": {"Y": "6 Co at 2.92 Å and 12 Fe at 3.20 Å", "Fe": "4 Co at 2.45 Å, 4 Fe at 2.53 Å and 4 Y at 3.20 Å [icosahedron]", "Co": "6 Fe at 2.45 Å, 3 Y at 2.92 Å and 3 Co at 2.92 Å"}, "shortest_distances_of_other_pairs_Å": {"Y–Y": 3.93}, "lowest_mixture_of_other_formulas": [{"formula": "Fe5Co3", "space_group": "Im-3m", "share_of_atoms": 0.5, "formation_energy_eV_per_atom": -0.182, "structure_is_from": "the Materials Project"}, {"formula": "Fe9Co7", "space_group": "Pm-3m", "share_of_atoms": 0.333, "formation_energy_eV_per_atom": -0.205, "structure_is_from": "the Materials Project"}, {"formula": "Y", "share_of_atoms": 0.167}], "energy_above_that_mixture_meV_per_atom": 70}, "notes_on_the_results": {"notes": ["The relaxed crystal is itself among the listed phases, one from Alexandria."]}, "run_times": {"relaxation_and_ground_state": ["The learned potential PET-OMat, first guess at the structure, which DFT may not use (6 atoms): 7 s on 4 vCPUs (Intel Xeon).", "r²SCAN single point, 2 runs (6 atoms, spin-polarised): 12 s (150 k-points) and 17 s (441 k-points, light settings) on 4 vCPUs (Intel Xeon).", "r²SCAN relaxation (6 atoms, 640 k-points, spin-polarised, 7 steps): 8 s on 16 vCPUs (AMD EPYC).", "r²SCAN single point, 12 runs (light settings): from 6 s (6 atoms, 441 k-points) to 58 s (12 atoms, 216 k-points, spin-polarised) on 4 vCPUs (Intel Xeon), summing to 3.4 min.", "r²SCAN single point, 3 runs (12 atoms, spin-polarised): from 14 s (240 k-points, light settings) to 18 s (245 k-points, light settings) on 16 vCPUs (AMD EPYC), summing to 47 s.", "r²SCAN single point (6 atoms, 1,300 k-points, spin-polarised): 17 s on 4 vCPUs (AMD EPYC).", "r²SCAN relaxation, 2 runs (12 atoms, 320 k-points, spin-polarised): 22 s (9 steps) and 33 s (6 steps) on 16 vCPUs (AMD EPYC).", "r²SCAN single point with band energies (6 atoms, 1,300 k-points, bands at 213 k-points, spin-polarised): 23 s on 4 vCPUs (Intel Xeon 6975P-C).", "Together these used 48 vCPU-minutes."]}}